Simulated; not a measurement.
{"formula": "Hf3Cu", "space_group": "Pm-3n", "property": "optical response and colour of a metal", "method": {"name": "r²SCAN", "program": "dft", "known_error": "In our tests on 21 metals, its reflectance near 633 nm missed the measured one by 4 percentage points in the median, but by 19 to 28 in copper, TiN and AuAl₂, and in an earlier test by 38 in VN."}, "notes": ["The spectrum is that of independent particles, without local fields or spin–orbit coupling. The free electrons' damping isn't calculated, but taken as 0.1 eV. The transitions between bands are smeared by 0.1 eV, and their lifetimes, which would smooth peaks and dips, are left out.", "A reflectance is a flat surface's at normal incidence, and the colour is that of its mirror reflection in daylight. They and ε are means over polarisations. The film is free-standing and has that mean ε, and the sunlight is AM1.5G. The sphere is far smaller than the wavelength, and a value for a range is a mean over photon energy.", "r²SCAN puts the filled d bands of Cu too high, so any transitions from them begin too low, in a true metal by some tenths of an eV.", "The lowest plasmon is taken as the first energy at which ε₁ rises through zero with an ε₂ under 2, or under 5 if that zero is sharp. The strongest peak of energy loss can lie far higher. Over 8 eV ε₁ often grazes zero, so the plasmon can be many eV wide, and another zero could have counted. Its energy hasn't been tested against measurement."], "caution": "The crystal's structure or ground state is in some doubt; see the notes after the results.", "values": {"unscreened_plasma_energy_of_free_electrons_eV": 4.14, "lowest_plasmon_eV": 15.96, "interband_onset_eV": null, "reflectance_percent": {"450 nm": 57, "550 nm": 66, "633 nm": 66, "650 nm": 66}, "permittivity_at_633_nm": {"ε1": -9.7, "ε2": 29}, "interband_ε2": {"0.5 eV": 61, "0.75 eV": 42, "1 eV": 39, "1.25 eV": 33, "1.5 eV": 39, "2 eV": 28, "3 eV": 13, "5 eV": 6.1}, "plasmonic_quality_−ε1/ε2_at_633_nm": 0.34, "colour_CIELAB": {"L*": 85, "a*": -2, "b*": 7, "C*": 7}, "sunlight_absorbed_by_an_opaque_piece_percent": 36, "daylight_through_a_10_nm_film_percent": 19, "absorption_of_a_small_sphere_in_water_um2_per_um3": {"400 to 700 nm": 15, "700 to 1350 nm": 3.8}, "mean_interband_ε2_from_800_to_2500_nm": 41}, "structure": {"cell": {"a": 5.364}, "sites": [["Hf", "6c", 0.25, 0, 0.5], ["Cu", "2a", 0, 0, 0]], "relaxed_in": "r²SCAN", "starting_structure": "a guess, made by putting other elements into a known structure and scaling its cell"}, "ground_state": {"method": "r²SCAN", "program": "dft", "energy_above_hull_meV_per_atom": 193, "magnetic_order": "none"}, "notes_on_the_results": {"notes": ["The mean ε₁ first rises through zero at 1.18 eV, but with an ε₂ of 34 that is too damped to count as a plasmon. The lowest zero that is sharp, or has little loss, is the plasmon at 15.96 eV.", "Up to 8 eV, the mean ε₂ of the transitions between bands has a local peak of 7.4 at 6.8 eV. It is already over 1 at 0.3 eV, the lowest energy that is looked at, so no onset is given. A clear window, in which it stays under 1 just above the plasmon, is looked for only where the plasmon lies under 5 eV.", "The absorption of a small sphere of it in water has no strong, clear peak between 0.5 and 5 eV, but rises to 71 μm² per μm³ by 5 eV. The sphere's plasmon needs ε₁ near −3.5 and a small ε₂.", "The remaining notes are on the crystal's structure and ground state.", "Another structure of this formula, one from Alexandria in space group P4/mmm, lies 152 meV per atom below the crystal."]}, "run_times": {"this_property": ["r²SCAN single point with independent-particle optics (8 atoms, 500 k-points, 174 bands, k·p interpolation between the k-points): 86 s on 4 vCPUs (Intel Xeon)."]}}